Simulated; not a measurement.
{"formula": "TlGaUCl6", "space_group": "P-31c", "property": "electric field gradients and quadrupole couplings", "method": {"name": "r²SCAN+U (U = 1 eV on uranium)", "program": "dft", "known_error": "In our tests on 74 crystals, none a known magnet or with a U, 83 quadrupole couplings lay typically 10% from the measured ones, but small ones can be far off, and in four salts with nearly degenerate d orbitals Fe's Mössbauer splittings were mostly 1.6 to 3 times too large."}, "notes": ["The gradients are for atoms at rest. Vzz is the tensor's principal value of largest size. A coupling is the size of eQVzz/h, for the isotope's tabulated quadrupole moment Q (Stone, IAEA, INDC(NDS)-0833, 2021).", "Spin–orbit coupling is left out, which can move the gradients at and beside Tl and U. In our tests it moved some heavy elements' by next to nothing, and Bi's in Bi₂Se₃ by over half.", "We haven't compared a gradient at Tl with measurement, so the known error doesn't cover it.", "The gradients are those of the magnetic state, whose order, uneven filling of the orbitals or slight distortion can give a site a gradient or an asymmetry that the structure's symmetry forbids. Where it makes a site's atoms differ, the largest is given. An NQR line leaves out the hyperfine field of that order, which would split it.", "The remaining notes are on the crystal's structure and ground state.", "The ground state's moments on uranium are the spins alone, without the orbital moments that spin–orbit coupling brings. The real moments on uranium, and their order, may be quite different, or they may vanish.", "In our tests on UO₂, CeO₂ and CeF₃, the gap in r²SCAN+U was about 1 to 3 eV too narrow (against the measured gaps in Chen and Kaltsoyannis, J. Phys. Chem. C 126, 11426, 2022; Lukens et al., Chemical Science, 2023; and Itoh et al., Journal of Luminescence, 2009).", "With spin–orbit coupling a gap in r²SCAN+U is usually too narrow, so it needn't be nearer the real one than the gap without.", "r²SCAN+U can choose the wrong magnetic order, or give one to a crystal that really has none."], "caution": "The crystal's structure or ground state is in some doubt; see the notes after the results.", "values": {"sites": {"Tl": {"Vzz_1e21_V_per_m2": 2.15, "asymmetry": 0.0}, "Ga": {"Vzz_1e21_V_per_m2": 0.73, "asymmetry": 0.0, "isotope": "69Ga", "quadrupole_coupling_size_MHz": 3.04, "highest_NQR_line_MHz": 1.52}, "U": {"Vzz_1e21_V_per_m2": null}, "Cl": {"Vzz_1e21_V_per_m2": -3.89, "asymmetry": 0.75, "Vzz_axis": "at 82° to its shortest bond (to U)", "isotope": "35Cl", "quadrupole_coupling_size_MHz": 7.69, "highest_NQR_line_MHz": 4.19}}}, "structure": {"cell": {"a": 7.46, "c": 12.837}, "sites": [["Tl", "2b", 0, 0, 0], ["Ga", "2c", "1/3", "2/3", 0.25], ["U", "2d", "2/3", "1/3", 0.25], ["Cl", "12i", 0.0356, 0.384, 0.6324]], "relaxed_in": "r²SCAN+U (U = 1 eV on uranium)", "starting_structure": "a calculated one from the Alexandria database"}, "ground_state": {"method": "r²SCAN+U", "program": "dft", "energy_above_hull_meV_per_atom": 122, "magnetic_order": "ferromagnetic", "kind_of_order_is_decided_in_this_method": false}, "notes_on_the_results": {"notes": ["In 10²¹ V/m², Vzz comes out as +12.0 (asymmetry 0.00) at U. That isn't given as a value, since the f shell may be partly filled, and this calculation can't be relied on for which of its orbitals are filled.", "By Löwdin's projections, Cl's p orbital along the axis of Vzz holds 1.85 electrons, and the two across it 1.75 each on average. These counts move charge from anions to cations, so they compare only between sites with like neighbours, and to about 0.03 electron. In our tests an imbalance of under 0.2 electron followed the gradient poorly.", "The remaining notes are on the crystal's structure and ground state.", "The magnetic order is undecided, since the lowest states are too close to rank with confidence. The spins lie 7.5 Å or more apart and hardly couple, so they would be paramagnetic at all but the lowest temperatures.", "The gap depends on the order: in r²SCAN+U and on the same k-points, another state, with opposed spins and no net moment, has a gap that is 0.13 eV wider.", "The electrons with a U may settle in several states, and this is the lowest that a search found in this cell."]}, "run_times": {"this_property": ["r²SCAN+U single point with electric field gradients (18 atoms, 75 k-points, spin-polarised): 32 s on 16 vCPUs (Intel Xeon).", "r²SCAN+U single point (18 atoms, 75 k-points, spin-polarised): 37 s on 16 vCPUs (Intel Xeon).", "Together these used 18 vCPU-minutes."]}}